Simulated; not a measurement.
{"material": "amorphous SiO₂/largely crystalline HfO₂ with an oxide layer of 75% Th and 25% Sr", "family": "dipole layers between amorphous silica and largely crystalline hafnia", "design": {"dopant": "Sr", "codopant": "Th", "share": 75}, "added_cations_1e14_per_cm2": {"Sr": 1.81, "Th": 5.44}, "method": "Learned potentials made this structure. NEP89 quenched the two films, and PET-MAD relaxed them, and then, with every mass set to 25 u, melted the middle of the stack at 5000 K, held it at 3200 K for 4.5 ps, cooled it to 1400 K in 9 ps and then to 100 K, and relaxed it. r²SCAN at 500 eV (PAW, Γ point, dipole correction) then relaxed it for up to 12 steps, towards 0.12 eV/Å. Atoms tagged 0 stayed where the potentials put them, and those tagged 2 moved as one body. The undoped stacks' and crystalline oxides' values were calculated beforehand in the DFT code, with the same PAW files. A threshold shift is the vacuum step of a blank, which is the same stack with a layer of HfO₂, less this stack's.", "check_against_measurements": "This method missed its check: for six elements, differences between mean shifts were 0.32 V off, where 0.25 was allowed and predicting no change gives 0.44. That supports a large change's direction, and not its size. The other quantities are unchecked. Measured with Sr alone, in other stacks: the most negative of five caps of unknown dose (Kirsch et al., Applied Physics Letters, 2008), whose shifts were 0.25 to 0.6 V in size (Sivasubramani et al., VLSI Symposium 2007). No measured shift was compared for Th.", "limits": "There is no silicon channel, gate metal or fixed charge, and the layer was put at the interface by hand. The potentials have no explicit long-range electrostatics. PET-MAD's energies favour large dipoles more than r²SCAN's do, so it probably exaggerates differences between layers. The slab's free faces can set its gap. The melt's height is fixed by an assumed volume for each oxide, which the added thickness mostly repeats.", "note": "This is one small glass. Its step scatters from glass to glass by 0.6 to 1.2 V, depending on the layer, so only the mean of many is a prediction. A state's shares are as the DFT code divides it among the atoms, and another division would give other shares.", "zero_of_the_shifts": "The blank only adds HfO₂ to HfO₂, which should shift nothing, yet its vacuum step lies 0.26 ± 0.05 V from that of the stack with no layer, for an unknown cause. So the zero of these shifts is unsure by about that much, and those from the blank were mostly more negative than the measured ones.", "threshold_shift_of_all_cells_V": {"mean": -0.555, "standard_error": 0.072, "cells": 128, "mean_from_the_stack_with_no_layer": -0.291}, "r2SCAN": {"vacuum_step_hafnia_less_silica_eV": 0.197, "slab_gap_eV": 3.73, "highest_filled_state_shares": {"Si": 0.0, "O": 0.95, "Hf": 0.05, "Sr": 0.0, "Th": 0.0}, "lowest_empty_state_shares": {"Si": 0.21, "O": 0.68, "Hf": 0.01, "Sr": 0.0, "Th": 0.09}, "threshold_shift_V": -1.616, "largest_force_left_eV_per_angstrom": 0.442, "dopants": {"Sr": {"effective_coordination_number": 6.4, "oxygen_bond_angstrom": 2.579, "share_of_its_oxygens_on_Si": 0.5, "share_of_its_oxygens_on_Hf": 0.5}, "Th": {"effective_coordination_number": 5.93, "oxygen_bond_angstrom": 2.344, "share_of_its_oxygens_on_Si": 0.47, "share_of_its_oxygens_on_Hf": 0.5}}, "Si_O_Si_bridges": 38, "oxygens_on_one_Si": 20, "O_O_bonds": 0}, "structure_from_the_learned_potentials": {"cell_angstrom": [10.5, 10.5, 30.0], "elements": "Si O O Si Si Si Si O O Si Si O Si O O O O O O Si O O Si O O O O Si O Si O Si O O O O O O Si O O O Si O Si O Si Si O Si O Si Si O O Si O O O O O O O Si O Si O O O O O O O O O Hf Hf Hf O O O Hf O Hf O Hf O Hf Hf Hf O O O Hf O O Hf Hf O O Hf Hf O O O Hf O O Hf O O Hf O O O O O Hf Hf O O Hf O O Hf O O Hf Hf O O O O O O O O O O O Hf O O O Sr Th O Th O O O Th O O Sr O O O O Th Th Th O O O O", "tags": "0001100000110101011101100110010111110111010011111000110111100100101010101212122222122221221121121121212111221112112121221122122221112112112111221111111111111111111111", "positions_angstrom": [[0.76, 0.581, 6.092], [4.452, 4.374, 8.258], [8.65, 3.185, 6.981], [1.01, 5.32, 19.733], [10.447, 4.628, 13.289], [4.683, 7.5, 6.791], [5.706, 1.906, 6.184], [0.191, 9.733, 6.798], [2.17, 0.05, 5.439], [8.631, 1.666, 6.392], [6.367, 6.613, 10.844], [2.832, 8.464, 10.392], [9.533, 9.768, 7.941], [4.455, 3.904, 15.5], [4.379, 6.017, 6.178], [0.023, 4.173, 11.692], [1.183, 1.844, 7.017], [1.58, 1.172, 10.571], [7.112, 7.353, 12.005], [9.464, 3.584, 10.619], [5.341, 3.475, 5.92], [5.266, 9.746, 9.458], [6.726, 4.077, 12.214], [3.704, 10.429, 7.694], [3.813, 7.754, 8.147], [3.416, 1.422, 12.499], [1.43, 4.92, 13.809], [9.352, 4.511, 7.585], [2.787, 3.875, 6.281], [4.511, 8.33, 15.269], [4.206, 8.718, 5.801], [9.738, 2.13, 15.144], [10.247, 10.076, 9.365], [7.735, 0.082, 12.99], [9.975, 0.71, 14.344], [8.205, 2.02, 15.669], [7.197, 1.58, 5.641], [4.857, 7.354, 10.556], [3.239, 4.281, 9.445], [6.892, 4.873, 13.623], [8.646, 0.603, 7.634], [5.832, 5.124, 11.245], [1.56, 3.396, 7.228], [2.054, 3.38, 8.774], [3.158, 6.961, 11.036], [5.918, 2.738, 12.545], [9.281, 10.195, 13.269], [2.978, 1.824, 11.038], [2.906, 6.689, 12.534], [7.62, 7.162, 7.94], [9.89, 1.242, 5.398], [4.726, 0.668, 8.724], [4.202, 8.523, 9.497], [3.259, 3.47, 10.877], [8.622, 8.436, 7.937], [0.035, 0.64, 10.57], [7.107, 6.752, 9.417], [4.123, 1.402, 9.962], [5.578, 8.822, 14.104], [9.582, 4.357, 9.181], [0.354, 4.46, 6.949], [10.191, 10.334, 11.918], [4.675, 0.869, 5.464], [4.265, 4.461, 6.633], [9.644, 1.987, 10.384], [3.661, 10.243, 6.069], [2.868, 5.784, 9.947], [8.454, 5.859, 7.356], [0.19, 2.0, 16.422], [5.608, 1.663, 7.801], [8.021, 3.833, 11.29], [6.298, 7.531, 7.053], [4.86, 6.782, 15.588], [6.591, 1.613, 24.599], [7.611, 8.225, 16.465], [5.153, 1.612, 23.073], [6.167, 1.692, 19.339], [10.409, 5.107, 23.069], [6.266, 10.361, 22.786], [9.036, 5.106, 24.537], [3.74, 6.867, 22.594], [10.403, 1.611, 23.07], [7.51, 8.684, 20.727], [5.151, 8.613, 23.079], [3.738, 10.365, 22.591], [7.739, 10.36, 24.171], [8.998, 3.352, 22.586], [3.475, 6.992, 20.481], [7.741, 6.86, 24.172], [7.742, 3.357, 24.169], [7.381, 6.674, 18.816], [4.96, 1.1, 14.911], [3.78, 8.617, 24.551], [8.877, 6.906, 17.326], [2.324, 1.628, 20.096], [8.992, 6.862, 22.587], [3.486, 10.481, 20.505], [8.889, 10.377, 20.373], [1.339, 8.612, 24.598], [10.358, 4.888, 20.898], [2.489, 6.862, 24.176], [8.834, 3.252, 20.46], [6.274, 3.36, 22.778], [10.101, 1.523, 20.983], [4.751, 8.659, 20.864], [3.265, 3.42, 20.512], [1.025, 3.359, 22.778], [6.597, 5.108, 24.599], [0.923, 1.941, 18.367], [4.708, 0.11, 18.875], [9.795, 2.984, 18.79], [2.49, 3.36, 24.172], [4.531, 3.625, 19.038], [5.847, 1.928, 17.298], [1.018, 6.862, 22.785], [7.213, 3.383, 19.114], [1.016, 10.363, 22.785], [8.658, 7.03, 20.508], [2.486, 10.363, 24.175], [9.032, 8.612, 24.542], [7.748, 5.183, 20.778], [4.331, 0.785, 16.792], [3.782, 1.612, 24.548], [3.747, 3.358, 22.59], [6.17, 5.072, 19.438], [6.266, 6.863, 22.788], [1.345, 5.109, 24.598], [10.403, 8.612, 23.071], [5.158, 5.109, 23.075], [1.902, 6.672, 19.098], [10.115, 6.293, 18.994], [10.252, 8.529, 20.89], [8.988, 10.362, 22.584], [4.853, 5.248, 20.998], [4.817, 1.687, 20.945], [6.592, 8.611, 24.602], [1.695, 4.01, 18.904], [7.435, 0.112, 18.729], [1.339, 1.615, 24.6], [7.627, 1.504, 20.754], [0.599, 8.407, 18.908], [0.174, 0.003, 18.721], [3.785, 5.111, 24.544], [9.032, 1.606, 24.544], [9.043, 10.242, 16.74], [6.185, 8.671, 18.686], [9.392, 8.724, 13.968], [5.546, 0.47, 13.036], [5.986, 4.998, 17.378], [8.304, 5.644, 15.914], [9.689, 6.049, 13.53], [7.572, 7.147, 14.23], [4.744, 9.243, 16.649], [0.08, 7.981, 16.798], [3.639, 4.198, 13.289], [4.669, 6.738, 18.874], [9.812, 3.374, 14.115], [9.025, 8.563, 18.77], [2.664, 1.582, 17.304], [6.692, 3.677, 15.838], [1.224, 7.225, 14.559], [3.7, 5.215, 17.095], [2.964, 8.576, 14.802], [1.982, 6.092, 16.143], [2.311, 5.23, 20.904], [2.353, 8.934, 19.946]]}, "structure_after_r2SCAN": {"cell_angstrom": [10.5, 10.5, 30.0], "elements": "Si O O Si Si Si Si O O Si Si O Si O O O O O O Si O O Si O O O O Si O Si O Si O O O O O O Si O O O Si O Si O Si Si O Si O Si Si O O Si O O O O O O O Si O Si O O O O O O O O O Hf Hf Hf O O O Hf O Hf O Hf O Hf Hf Hf O O O Hf O O Hf Hf O O Hf Hf O O O Hf O O Hf O O Hf O O O O O Hf Hf O O Hf O O Hf O O Hf Hf O O O O O O O O O O O Hf O O O Sr Th O Th O O O Th O O Sr O O O O Th Th Th O O O O", "tags": "0001100000110101011101100110010111110111010011111000110111100100101010101212122222122221221121121121212111221112112121221122122221112112112111221111111111111111111111", "positions_angstrom": [[0.76, 0.581, 6.092], [4.452, 4.374, 8.258], [8.65, 3.185, 6.981], [1.781, 5.456, 19.632], [10.626, 4.7, 13.192], [4.683, 7.5, 6.791], [5.706, 1.906, 6.184], [0.191, 9.733, 6.798], [2.17, 0.05, 5.439], [8.631, 1.666, 6.392], [6.46, 6.696, 10.893], [2.875, 8.475, 10.36], [9.533, 9.768, 7.941], [5.199, 3.941, 15.597], [4.379, 6.017, 6.178], [-0.074, 4.148, 11.664], [1.183, 1.844, 7.017], [1.662, 1.154, 10.512], [7.242, 7.49, 11.997], [9.413, 3.535, 10.58], [5.341, 3.475, 5.92], [5.306, 9.748, 9.418], [6.793, 4.13, 12.24], [3.704, 10.429, 7.694], [3.813, 7.754, 8.147], [3.498, 1.307, 12.471], [1.67, 4.784, 13.562], [9.352, 4.511, 7.585], [2.787, 3.875, 6.281], [5.071, 8.437, 15.252], [4.206, 8.718, 5.801], [10.317, 2.28, 15.172], [10.293, 10.057, 9.337], [8.012, 0.702, 13.034], [10.465, 0.95, 14.196], [8.919, 2.028, 15.945], [7.197, 1.58, 5.641], [4.92, 7.384, 10.546], [3.247, 4.266, 9.481], [7.371, 4.882, 13.55], [8.646, 0.603, 7.634], [5.955, 5.226, 11.318], [1.56, 3.396, 7.228], [2.054, 3.38, 8.774], [3.222, 6.982, 11.026], [5.871, 2.886, 12.665], [9.47, 10.524, 13.27], [3.037, 1.819, 11.049], [3.042, 6.901, 12.546], [7.62, 7.162, 7.94], [9.89, 1.242, 5.398], [4.726, 0.668, 8.724], [4.244, 8.524, 9.485], [3.286, 3.448, 10.899], [8.622, 8.436, 7.937], [0.111, 0.651, 10.508], [7.139, 6.78, 9.426], [4.207, 1.413, 9.983], [5.973, 9.078, 14.023], [9.582, 4.357, 9.181], [0.354, 4.46, 6.949], [10.264, 10.368, 11.86], [4.675, 0.869, 5.464], [4.265, 4.461, 6.633], [9.71, 1.97, 10.268], [3.661, 10.243, 6.069], [2.902, 5.779, 9.989], [8.454, 5.859, 7.356], [1.023, 2.218, 16.218], [5.608, 1.663, 7.801], [7.924, 3.633, 11.177], [6.298, 7.531, 7.053], [5.718, 6.954, 15.444], [7.388, 1.763, 24.489], [8.234, 8.284, 16.483], [5.95, 1.762, 22.963], [6.94, 1.79, 19.211], [11.205, 5.258, 22.959], [7.062, 10.511, 22.676], [9.833, 5.256, 24.427], [4.536, 7.018, 22.484], [11.2, 1.762, 22.96], [8.32, 8.825, 20.632], [5.948, 8.763, 22.969], [4.534, 10.515, 22.481], [8.535, 10.51, 24.061], [9.794, 3.502, 22.476], [4.232, 7.153, 20.391], [8.538, 7.01, 24.062], [8.539, 3.507, 24.059], [8.141, 6.798, 18.785], [5.054, 1.164, 14.788], [4.577, 8.767, 24.441], [9.561, 6.966, 17.247], [3.083, 1.758, 20.014], [9.788, 7.012, 22.477], [4.24, 10.621, 20.426], [9.653, 10.503, 20.246], [2.136, 8.762, 24.488], [11.132, 5.043, 20.799], [3.285, 7.012, 24.066], [9.59, 3.382, 20.346], [7.071, 3.51, 22.668], [10.906, 1.682, 20.807], [5.516, 8.807, 20.772], [4.027, 3.558, 20.422], [1.822, 3.51, 22.668], [7.394, 5.258, 24.489], [1.619, 2.075, 18.346], [5.456, 0.229, 18.8], [10.516, 3.186, 18.636], [3.287, 3.51, 24.062], [5.261, 3.784, 18.932], [6.53, 2.0, 17.168], [1.814, 7.012, 22.675], [7.948, 3.494, 19.014], [1.812, 10.513, 22.675], [9.449, 7.144, 20.425], [3.283, 10.513, 24.065], [9.829, 8.762, 24.432], [8.528, 5.286, 20.694], [4.973, 0.892, 16.759], [4.578, 1.762, 24.438], [4.543, 3.508, 22.48], [6.941, 5.193, 19.366], [7.063, 7.013, 22.678], [2.142, 5.259, 24.488], [11.199, 8.763, 22.961], [5.954, 5.259, 22.964], [2.687, 6.786, 18.938], [10.891, 6.412, 18.9], [11.056, 8.646, 20.763], [9.785, 10.513, 22.474], [5.623, 5.384, 20.903], [5.595, 1.83, 20.829], [7.389, 8.761, 24.491], [2.446, 4.122, 18.843], [8.202, 0.218, 18.621], [2.136, 1.765, 24.49], [8.405, 1.625, 20.64], [1.358, 8.513, 18.807], [0.921, 0.104, 18.578], [4.582, 5.261, 24.433], [9.828, 1.757, 24.434], [9.76, 10.23, 16.588], [6.933, 8.784, 18.604], [9.345, 9.099, 14.03], [5.787, 0.579, 12.91], [6.76, 5.152, 17.311], [8.957, 5.76, 15.822], [10.077, 6.218, 13.421], [7.939, 7.243, 14.22], [5.369, 9.348, 16.612], [0.781, 7.932, 16.618], [3.514, 3.232, 14.1], [5.444, 6.901, 18.809], [9.999, 3.57, 14.224], [9.806, 8.659, 18.646], [3.343, 1.725, 17.277], [7.453, 3.77, 15.79], [1.776, 6.996, 14.572], [4.489, 5.349, 17.088], [3.476, 8.426, 14.998], [2.725, 5.622, 15.852], [3.08, 5.398, 20.8], [3.113, 9.062, 19.842]]}, "run_times": ["melt and quench of 2 cells with the learned potential PET-MAD, 64 runs (166 atoms): 2,112 to 5,669 s each on 4 vCPUs (AMD EPYC, Intel Xeon).", "r²SCAN relaxation, 128 runs (166 atoms): 172 to 1,540 s each on 16 vCPUs (AMD EPYC, Intel Xeon).", "HSE06 single point, 4 runs (166 atoms): 456 to 964 s each on 16 vCPUs (AMD EPYC, Intel Xeon)."]}